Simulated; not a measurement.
{"formula": "LaZr2Ga2", "space_group": "I4/mmm", "property": "orbital make-up of the electronic states", "method": {"name": "r²SCAN, with Löwdin's projections of the states", "program": "our DFT code", "known_error": "In our tests on 61 crystals, our DFT code and VASP agreed within 0.05 eV on a centre and 1 point on a share nine times in ten, but another choice of orbitals often changes a share by 10 to 60% of itself, and typically moves a centre by 0.1 eV, or by 0.3 for an early metal's d and 0.7 for a metal's p."}, "notes": ["Our DFT code projects the states on free atoms' orbitals, made orthogonal by Löwdin's method, and our own script averages over energy, so counts and shares are approximate.", "A shell's centre is the mean energy of the middle 80% of its filled states, over all its element's atoms, and its marks are the means around their 10% and 90% points. Its count includes its share of the bonds, so a formally empty shell has one too.", "Energies are from the Fermi level, and states are counted down to −12 eV, or −17 for La 5d, Zr 4d, Ga 4s and Ga 4p. A shell may have gaps between its marks, so its centre is a mean and needn't be a level. Weight in a distant band can pull a mark far out, and the centre too.", "Densities of states are of both spins, and are converged to about 5%, except beside narrow peaks and in dips. Those at the Fermi level are averaged over about 0.1 eV, so beside a steep edge they take in its tail.", "The rest of the states lies in shells that aren't named, such as most elements' outer s, or in no orbital, as between the atoms. Most metals' empty p shells aren't projected on, so their neighbours' counts and shares take in part of that weight.", "The d shell of La is wide enough to take in part of the neighbours' states, so its weight in the filled states and at the Fermi level can be too high.", "The f shell of La is empty in the free atom, so its count is mixed in from other states, and its weight in the filled states and at the Fermi level depends much on the projection.", "The remaining notes are on the crystal's structure and ground state.", "r²SCAN can give a metal moments that are too large, or that the real one lacks, and can choose the wrong order."], "caution": "The crystal's structure or ground state is in some doubt; see the notes after the results.", "structure": {"cell": {"a": 4.37, "c": 12.563}, "sites": [["La", "2a", 0, 0, 0], ["Zr", "4d", 0, 0.5, 0.25], ["Ga", "4e", 0, 0, 0.3987]], "relaxed_in": "r²SCAN", "starting_structure": "a calculated one from the Alexandria database"}, "values": {"filled_shells": {"La 5d": {"electrons_per_atom": 2.1, "centre_eV": -1.4, "lower_mark_eV": -5.6, "upper_mark_eV": -0.3}, "La 4f": {"electrons_per_atom": 0.1, "centre_eV": -1.05, "lower_mark_eV": -3.9, "upper_mark_eV": -0.1}, "Zr 4d": {"electrons_per_atom": 3.0, "centre_eV": -1.27, "lower_mark_eV": -4.0, "upper_mark_eV": -0.3}, "Ga 4s": {"electrons_per_atom": 1.1, "centre_eV": -6.24, "lower_mark_eV": -7.4, "upper_mark_eV": -3.9}, "Ga 4p": {"electrons_per_atom": 2.4, "centre_eV": -1.68, "lower_mark_eV": -5.1, "upper_mark_eV": -0.4}}, "states_at_the_fermi_level_per_eV_per_atom": 0.74, "mean_states_per_eV_per_atom_in_ranges_from_the_fermi_level": {"−1.5 to 0 eV": 1.12, "−0.3 to 0 eV": 0.91, "0 to 0.3 eV": 0.77, "0 to 1.5 eV": 0.64}, "shares_at_the_fermi_level_percent": {"Zr 4d": 55, "Ga 4p": 20, "La 5d": 17, "La 4f": 2, "Ga 4s": 1, "the rest": 5}, "states_at_the_fermi_level_per_eV_per_atom_of_its_element": {"La 5d": 0.62, "La 4f": 0.078, "Zr 4d": 1.03, "Ga 4s": 0.013, "Ga 4p": 0.38}}, "ground_state": {"method": "r²SCAN", "program": "our DFT code", "energy_above_hull_meV_per_atom": 114, "magnetic_order": "ferromagnetic", "kind_of_order_is_decided_in_this_method": false}, "notes_on_the_results": {"notes": ["Within 1.5 eV of the Fermi level the density of states, per eV and atom and averaged over about 0.1 eV, is highest (1.41) at −0.75 eV. It stays above half of that from −1.58 to +0.47 eV, which reaches beyond those 1.5 eV. Within 1.5 eV of the Fermi level it is lowest (0.41) at the upper end of that range.", "The remaining notes are on the crystal's structure and ground state.", "The magnetic order is undecided, since the lowest states are too close to rank with confidence."]}, "run_times": {"this_property": ["Our DFT code, r²SCAN single point with density of states (5 atoms, 9×9×9 k-mesh, 16×16×16 k-mesh for the density of states, spin-polarised): 36 s on 16 vCPUs (AMD EPYC)."]}}